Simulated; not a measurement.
{"formula": "Ni10Ga6B", "space_group": "P-31m", "property": "relaxed structure and formation energy", "method": {"name": "r²SCAN", "program": "dft", "known_error": "On alloys and other crystals with few anions or none in our tests, it missed measured formation enthalpies by 0.05 eV per atom and volumes by 1.5% on average. Its competing phases and elements may have used any of our builds. Put on one zero, their energies agreed within 0.13 meV per atom in nine of ten, but about one magnetic run in fifty ended in another state."}, "notes": ["A learned potential took the relaxation's first steps, and DFT finished it. No distortion of lower symmetry was looked for, except any that an order of spins or orbitals brings, so the crystal may be unstable against one.", "The hull is built from a list of measured and predicted phases of these elements, in the same method. Most of those were relaxed by a learned potential and then loosely by DFT, which in a few left the potential's cell as it was.", "In our tests the cohesive energies of 22 transition metals missed by 0.4 eV per atom on average, and a compound carries its elements' errors in proportion.", "The states at the Fermi level are averaged over about 0.1 eV.", "A label such as Ni1 counts that element's sites, in the structure's order.", "Our list of phases has no other structure of this formula, so none was compared."], "values": {"formation_energy_eV_per_atom": -0.312, "energy_above_hull_meV_per_atom": 57, "cohesive_energy_eV_per_atom": 4.41, "band_gap_eV": 0.0, "states_at_fermi_level_per_eV_per_atom": 0.38, "unenhanced_sommerfeld_coefficient_mJ_per_K2_per_mol_of_atoms": 0.89, "density_g_per_cm3": 8.64, "volume_Å3_per_atom": 11.49, "magnetic_order": "none", "dimensions_of_bonding": 3, "is_polar": false, "nearest_neighbours_Å": {"Ni–B": 1.99, "Ni–Ga": 2.39, "Ni–Ni": 2.41}, "neighbours": {"Ni1": "6 Ga at 2.40 Å and 2 Ni at 2.41 Å", "Ni2": "8 Ni (2 at 2.41 and 6 at 2.95 Å) and 6 Ga at 2.41 Å", "Ni3": "1 B at 1.99 Å, 5 Ga at 2.39 to 2.73 Å and 10 Ni at 2.69 to 2.99 Å", "Ga": "9 Ni at 2.39 to 2.73 Å and 2 Ga at 2.74 and 2.77 Å", "B": "6 Ni at 1.99 Å [BNi₆ octahedron, angles 85 to 95°]"}, "lowest_mixture_of_other_formulas": [{"formula": "Ni13Ga9", "space_group": "C2/m", "share_of_atoms": 0.378, "formation_energy_eV_per_atom": -0.376, "structure_is_from": "the Materials Project"}, {"formula": "NiGa", "space_group": "P6/mmm", "share_of_atoms": 0.338, "formation_energy_eV_per_atom": -0.402, "structure_is_by_analogy": true}, {"formula": "Ni20Ga3B6", "space_group": "Fm-3m", "share_of_atoms": 0.284, "formation_energy_eV_per_atom": -0.319, "structure_is_from": "the Materials Project"}], "energy_above_that_mixture_meV_per_atom": 57}, "structure": {"cell": {"a": 6.842, "c": 4.817}, "sites": [["Ni", "2c", "1/3", "2/3", 0], ["Ni", "2d", "1/3", "2/3", 0.5], ["Ni", "6k", 0.227, 0, 0.2599], ["Ga", "6k", 0.4021, 0, 0.7517], ["B", "1a", 0, 0, 0]], "relaxed_in": "r²SCAN", "before_relaxation": {"source": "a calculated one from the Alexandria database", "space_group": "P-31m", "cell": {"a": 6.927, "c": 4.88}, "sites": [["Ni", "2c", "1/3", "2/3", 0], ["Ni", "2d", "1/3", "2/3", 0.5], ["Ni", "6k", 0.2255, 0, 0.2602], ["Ga", "6k", 0.4023, 0, 0.7518], ["B", "1a", 0, 0, 0]]}}, "notes_on_the_results": {"notes": ["The formation energy is relative to ferromagnetic fcc Ni, α-Ga and α-rhombohedral B.", "The NiGa in the mixture lies 41 meV per atom below a measured form, which is in space group Pm-3m (COD 1523760).", "No lower state came from starting with parallel spins."]}, "run_times": {"relaxation_and_ground_state": ["The learned potential PET-OMat, first guess at the structure, which DFT may not use (17 atoms): 7 s on 4 vCPUs (AMD EPYC).", "r²SCAN single point, 2 runs (17 atoms): 20 s (200 k-points, light settings) and 43 s (80 k-points, spin-polarised) on 4 vCPUs (Intel Xeon).", "r²SCAN single point, 3 runs (17 atoms): from 11 s (200 k-points, spin-polarised, light settings) to 20 s (640 k-points) on 16 vCPUs (Intel Xeon), summing to 46 s.", "r²SCAN relaxation (17 atoms, 288 k-points, 7 steps): 8 s on 16 vCPUs (AMD EPYC).", "r²SCAN single point with band energies (17 atoms, 288 k-points, bands at 160 k-points): 31 s on 16 vCPUs (Intel Xeon).", "Together these used 27 vCPU-minutes."]}}